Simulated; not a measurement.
{"formula": "FeRhIr6", "space_group": "P4/mmm", "property": "Mössbauer parameters", "of": {"nucleus": "193Ir"}, "method": {"name": "r²SCAN", "program": "dft", "known_error": "These runs use the DFT code's usual PAW data, as the ground state did."}, "notes": ["The hyperfine field rests on the calculated magnetic order, leaves out its orbital and dipolar parts, which can be as large, and isn't given as a value. It has hardly been tested at this nucleus, and may be several times off.", "Spin–orbit coupling is left out, which can move the gradients at and beside Ir. In our tests it moved some heavy elements' by next to nothing, and Bi's in Bi₂Se₃ by over half.", "The gradients are those of the magnetic state, whose order, uneven filling of the orbitals or slight distortion can give a site a gradient or an asymmetry that the structure's symmetry forbids.", "A range runs over a site's atoms, which the magnetic state makes differ.", "The line was fitted to shifts from −2.26 to +0.26 mm/s, so one outside that range may be further off.", "The remaining notes are on the crystal's structure and ground state.", "r²SCAN puts the magnetic metals Cr, Fe and Co too low in energy beside many of their compounds, so one that has been made can seem unstable, most of all where that element is among its competing phases.", "r²SCAN can give a metal moments that are too large, or that the real one lacks, and can choose the wrong order."], "caution": "Some of these results are doubtful; see the notes after them.", "structure": {"cell": {"a": 3.819, "c": 7.64}, "sites": [["Fe", "1a", 0, 0, 0], ["Rh", "1b", 0, 0, 0.5], ["Ir", "1c", 0.5, 0.5, 0], ["Ir", "1d", 0.5, 0.5, 0.5], ["Ir", "4i", 0, 0.5, 0.2488]], "relaxed_in": "r²SCAN", "starting_structure": "a calculated one from the Alexandria database"}, "values": {"sites": {"Ir1": {"isomer_shift_mm_per_s": 0.31, "quadrupole_splitting_mm_per_s": -0.9, "Vzz_1e21_V_per_m2": -5.83, "asymmetry": 0.08, "Vzz_axis": "along c", "contact_hyperfine_field_T": null}, "Ir2": {"isomer_shift_mm_per_s": 0.26, "quadrupole_splitting_mm_per_s": -0.24, "contact_hyperfine_field_T": null}, "Ir3": {"isomer_shift_mm_per_s": {"from": 0.31, "to": 0.33}, "quadrupole_splitting_mm_per_s": {"from": -0.64, "to": -0.51}, "Vzz_1e21_V_per_m2": {"from": -4.17, "to": -3.27}, "asymmetry": {"from": 0.11, "to": 0.14}, "Vzz_axis": "at right angles to c", "contact_hyperfine_field_T": null}}, "mean_isomer_shift_mm_per_s": 0.31}, "ground_state": {"method": "r²SCAN", "program": "dft", "energy_above_hull_meV_per_atom": 25, "magnetic_order": "antiferromagnetic"}, "notes_on_the_results": {"notes": ["The parameters are for atoms at rest. Velocities are for the γ ray of 73 keV. The splitting has the sign of eQVzz, for the ground level's tabulated quadrupole moment Q of +751 mb (Stone, IAEA, INDC(NDS)-0833, 2021). A site's number counts its element's sites in the structure's order.", "At Ir1, a coarser mesh of k-points changes the quadrupole splitting by 0.05 mm/s.", "At Ir1 the calculation gives a contact hyperfine field of zero.", "At Ir2, a coarser mesh of k-points changes the quadrupole splitting by 0.07 mm/s.", "So its gradient, in 10²¹ V/m², isn't given as a value: Vzz = −1.56 along c and η = 0.05.", "At Ir2 the calculation gives a contact hyperfine field of zero.", "At Ir3, a coarser mesh of k-points changes the quadrupole splitting by 0.07 mm/s.", "At Ir3 the calculation gives a contact hyperfine field of size 0.0 to 14.6 T.", "By Löwdin's projections in the DFT code, Ir1's d orbitals hold 7.93 electrons, and dxy + dx²−y² − (dxz + dyz)/2 − dz² is +0.10, with z along the axis of Vzz; Ir2's d orbitals hold 7.90 electrons, and dxy + dx²−y² − (dxz + dyz)/2 − dz² is +0.02, with z along the axis of Vzz; Ir3's d orbitals hold 7.90 electrons, and dxy + dx²−y² − (dxz + dyz)/2 − dz² is +0.06, with z along the axis of Vzz. These counts move charge from anions to cations, so they compare only between sites with like neighbours, and to about 0.03 electron. A positive imbalance makes Vzz more positive, but uneven p orbitals, which aren't counted, often outweigh it.", "The isomer shift is against Ir metal, from the density at the nucleus by a straight line that is fitted to the measured shifts of 7 sites. So few sites make the known error itself unsure, and five of them are complex ions, which we calculated in salts of our own choice."]}, "run_times": {"this_property": ["r²SCAN single point with electric field gradients (16 atoms, 792 k-points, spin-polarised): 1.9 min on 16 vCPUs (Intel Xeon).", "r²SCAN single point with electric field gradients on a coarser k-mesh as a check (16 atoms, 400 k-points, spin-polarised): 62 s on 16 vCPUs (Intel Xeon).", "r²SCAN single point (16 atoms, 400 k-points, spin-polarised): 40 s on 16 vCPUs (AMD EPYC).", "Together these used 57 vCPU-minutes."]}}